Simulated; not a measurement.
{"material": "amorphous Si₇₇Ca₂₃ oxynitride with 18% N", "nominal_atomic_percent": {"Ca": 8.77, "N": 11.14, "O": 50.75, "Si": 29.35}, "how_its_cells_were_made": "The learned potential PET-MAD-S 1.6 cooled 6 melts of about 101 atoms (starting temperature 3900 to 4400 K) at 85 to 96 K/ps, with its pressure corrected to DFT's, to 45% of their starting temperature, and then to 300 K in a few ps. VASP, in r²SCAN+rVV10 without spin, then relaxed each glass's atoms and volume at 0 K. Springs kept the hot anions from pairing. So fast a quench leaves more disorder than a real glass has, and the composition may really crystallise or unmix.", "cells": 6, "density": {"method": "The volume that VASP's r²SCAN+rVV10 gave after the learned potential's quench.", "known_error": "It was 4% from the measured density (root mean square) in 45 oxide glasses and dense films.", "g_per_cm3": 2.64}, "thermal_conductivity": {"method": "Calculated by the harmonic theory of Allen and Feldman, in r²SCAN+rVV10 without spin, by our plane-wave PAW DFT code. That relaxed each cell's atoms again at its volume, to 0.003 eV/Å, and found its force constants by perturbation theory, at 500 eV and Γ. They were interpolated to 4×4×4 wavevectors, with the long-ranged forces of the Born charges. A mode's diffusivity sums its couplings to the others by the heat flux, and we gave that sum's delta function a Gaussian's standard deviation of 1.4 to 1.5 meV, which is four spacings of the lower half of the modes. The modes have Bose–Einstein statistics, and the structure is frozen at every temperature. Anharmonicity, the long free paths of sound waves, any electrons' heat and a film's interfaces are left out.", "known_error": "It usually reads low, and it failed its check on films. For about 55 bulk oxide glasses at room temperature, it gave a median 0.8 of the measured value, and 0.65 to 1.1 for eight in ten. About a quarter of those were measured as diffusivities, which we multiplied by our own heat capacities. For 19 oxide and nitride films the median was 0.8 too, but that range was 0.5 to 1.6, and it predicted the changes between one laboratory's films no better than assuming none. In–Zn and In–Ga–Zn oxides read 0.45 to 0.75, and no oxide of Hf or Zr could be checked. Other temperatures are nearly unchecked, and the cold values can be much lower still, as Si₃N₄'s was at 100 K.", "numerical_tests": "In tests on three to fourteen oxide cells each, other k-points, a higher cutoff or HSE06 moved the value at 300 K by under 2%. Twice the atoms moved Al₂O₃'s by 2%, and SiO₂'s by −1 ± 8%. VASP's force constants, with our own sum, agreed within 3% in two cells.", "at_300_k_w_per_m_k": 0.876, "its_standard_error_over_the_cells": 0.03, "by_cell_at_300_k_w_per_m_k": {"1": 0.94, "2": 0.948, "3": 0.906, "4": 0.802, "5": 0.796, "6": 0.862}, "thermal_diffusivity_at_300_k_mm2_per_s": 0.46, "by_temperature_w_per_m_k": {"100 K": 0.427, "150 K": 0.602, "200 K": 0.723, "250 K": 0.811, "300 K": 0.876, "400 K": 0.964, "500 K": 1.02, "600 K": 1.06}}, "minimum_thermal_conductivity": {"method": "Cahill and Pohl's formula, for comparison, with the speeds of sound from Voigt's averages of VASP's r²SCAN+rVV10 elastic constants. For those a learned potential proposed how the ions follow a strain.", "known_error": "For about 75 oxides and nitrides, the value at 300 K was a median 1.0 times the measured one, and 0.7 to 1.6 for eight in ten. Such cells' Young's moduli average about a fifth under the measured ones, so the speeds are probably a tenth low.", "longitudinal_and_transverse_speeds_km_per_s": [6.34, 3.63], "at_300_k_w_per_m_k": 1.1, "at_high_temperature_w_per_m_k": 1.3}, "thermodynamics": {"method": "Our harmonic sums over the same r²SCAN+rVV10 modes of our DFT code, at constant volume.", "known_error": "They weren't checked against measurements. They leave out anharmonicity, expansion, the glass transition and the configurational entropy.", "heat_capacity_j_per_g_k": {"100 K": 0.26, "150 K": 0.409, "200 K": 0.533, "250 K": 0.636, "300 K": 0.721, "400 K": 0.848, "500 K": 0.933, "600 K": 0.99}, "vibrational_entropy_at_300_k_j_per_k_and_mole_of_atoms": 14.7, "zero_point_energy_mev_per_atom": 97.6}, "vibrations": {"method": "Our sums over the same harmonic r²SCAN+rVV10 modes and Allen–Feldman diffusivities of our DFT code, with the cells pooled. A participation ratio is 1 where all atoms share a mode's energy equally.", "known_error": "They weren't checked against measurements. In four cells of various glasses, VASP's wavenumbers agreed within about 5 cm⁻¹ (root mean square). So small a cell describes the lowest band poorly, and overstates a localised mode's participation ratio.", "columns": ["per cent of the modes", "their mean diffusivity in mm²/s", "per cent of the conductivity at 300 K", "their mean participation ratio at Γ", "per cent of the infrared intensity at Γ, by the Born charges of every cell"], "by_wavenumber_per_cm": {"0 to 100": [5.6, 0.837, 16.2, 0.31, 0.5], "100 to 200": [13.1, 0.632, 27.9, 0.38, 2.0], "200 to 300": [13.3, 0.514, 21.3, 0.43, 2.9], "300 to 400": [12.8, 0.418, 14.9, 0.47, 5.0], "400 to 500": [11.9, 0.335, 9.7, 0.44, 9.7], "500 to 600": [6.3, 0.237, 3.1, 0.37, 4.1], "600 to 700": [5.6, 0.234, 2.1, 0.31, 4.1], "700 to 800": [6.4, 0.213, 1.8, 0.27, 5.2], "800 to 900": [5.5, 0.127, 0.7, 0.17, 13.6], "900 to 1000": [6.5, 0.139, 0.7, 0.15, 23.2], "1000 to 1100": [7.5, 0.223, 1.0, 0.2, 19.2], "1100 to 1200": [4.6, 0.231, 0.5, 0.13, 8.7], "1200 to 1300": [0.9, 0.12, 0.0, 0.03, 1.7], "1300 to 1400": [0.1, 0.046, 0.0, 0.02, 0.2]}}, "dielectric_response": {"method": "Perturbation theory in r²SCAN+rVV10 by our DFT code, on a shifted 2×2×2 mesh, with the ions' part from the harmonic modes at Γ. One soft mode can dominate that part in a cell, so these are medians over every cell.", "known_error": "These weren't themselves checked against measurements. In 356 oxide cells both constants were a median 2% above those of a method in VASP, whose static constant erred by about 25% against measured oxides. That one was 1.6 to 1.8 times too high for five of nine films with much La or Zr, and only 0.4 to 0.6 of the four highest measured constants, those of Nb₂O₅, SrTa₂O₆, LaLuO₃ and a bismuth borate.", "electronic_dielectric_constant": 2.67, "static_dielectric_constant": 7.11, "mean_born_charges_e": {"Ca": 2.37, "N": -2.08, "O": -1.77, "Si": 3.14}}, "run_times": ["r²SCAN+rVV10 relaxation, perturbation theory with a field and Allen–Feldman sums in our DFT code, 6 runs (95 to 105 atoms): 367 to 485 s each on 16 vCPUs (AMD EPYC)."]}